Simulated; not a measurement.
{"formula": "Pd16S7", "space_group": "I-43m", "property": "surface energy and work function", "of": {"face": "(1 1 0)", "terminations": ["half a plane of Pd, with S at 0.41 Å beneath it as cut", "half a plane of Pd, with Pd at 0.11 Å beneath it as cut"]}, "method": {"name": "r²SCAN on a slab", "program": "dft", "known_error": "In our r²SCAN tests, work functions were 0.2 eV too low on average and up to 0.7 (37 faces of 16 crystals), and five elements' mean surface energies within 21% of measurement; compounds' are untested."}, "notes": ["The surface stress is rough: in our test on one face of a metal, it went from 0.8 to 1.9 N/m with the mesh and the thickness.", "The cut leaves half of one plane on each side, and a face that ends in a whole plane can have very different values.", "The cut breaks 17.5 Pd–Pd (2.79 to 2.80 Å) and 10.5 Pd–S (2.27 to 2.50 Å) bonds per nm², for the two new faces together.", "The slab's two sides differ, so its energy and stress are their means, and any pair of numbers is in the order of the terminations.", "The slab is bare and stoichiometric. A learned potential (PET-OMat) chose its cut and starting positions, from which r²SCAN relaxed it, with its middle held. A reconstruction may have been missed, and no other thickness was tried."], "caution": "Some of these results are doubtful; see the notes after them.", "structure": {"cell": {"a": 8.986}, "sites": [["Pd", "8c", 0.1159, 0.1159, 0.1159], ["Pd", "24g", 0.1692, 0.1692, 0.4175], ["S", "6b", 0, 0.5, 0.5], ["S", "8c", 0.3438, 0.3438, 0.3438]], "relaxed_in": "r²SCAN", "starting_structure": "a measured one from the Crystallography Open Database", "slab": {"atoms": 92, "thickness_A": 12.7, "surface_cell": {"a": 8.99, "b": 12.71, "gamma": 90.0}}}, "values": {"mean_surface_energy_J_per_m2": 1.07, "work_function_eV": [4.92, 5.2], "mean_tensile_surface_stress_averaged_over_directions_N_per_m": 1.2, "outer_atoms_move_out_from_slab_middle_A": [{"Pd": -0.23}, {"Pd": -0.33}]}, "ground_state": {"method": "r²SCAN", "program": "dft", "energy_above_hull_meV_per_atom": 0, "magnetic_order": "none"}, "notes_on_the_results": {"notes": ["Relaxing forms new Pd–S bonds of 2.35 Å in place of severed ones.", "It moves Pd atoms by up to 1.5 Å, so the values are of a face that has rearranged, and may no longer end as it was cut.", "Another cut of this face gives 1.13 J/m², as the mean of its two sides."]}, "run_times": {"this_property": ["The learned potential PET-OMat, first guess at the structure, which DFT may not use (23 atoms): 7 s on 4 vCPUs (AMD EPYC).", "The learned potential PET-OMat, screening and relaxations of candidate slabs, 4 runs: from 1.7 min (at most 112 atoms, 1 face) to 5.2 min (at most 112 atoms, 5 faces) on 16 vCPUs (AMD EPYC), summing to 13 min.", "r²SCAN relaxation in a fixed cell, 7 runs (cell with vacuum): from 63 s (46 atoms, 25 k-points, 5 steps) to 4.8 min (69 atoms, 25 k-points, 8 steps) on 16 vCPUs (AMD EPYC), summing to 20 min.", "r²SCAN single point, 11 runs: from 58 s (23 atoms, 625 k-points) to 3.9 min (46 atoms, 385 k-points) on 16 vCPUs (AMD EPYC), summing to 26 min.", "Together these used 16 vCPU-hours.", "These runs were for 7 cuts of its faces together."]}}